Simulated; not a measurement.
{"formula": "CaLaZn10", "space_group": "Pmmm", "property": "electric field gradients and quadrupole couplings", "method": {"name": "r²SCAN", "program": "dft", "known_error": "In our tests on 74 crystals, 83 quadrupole couplings of various elements lay typically 10% from the measured ones, and within 25% four times in five, though small ones can be far off."}, "notes": ["The gradients are for atoms at rest. Vzz is the tensor's principal value of largest size. A coupling is the size of eQVzz/h, for the isotope's tabulated quadrupole moment Q (Stone, IAEA, INDC(NDS)-0833, 2021). A site's number counts its element's sites in the structure's order."], "caution": "Some of these results are doubtful; see the notes after them.", "structure": {"cell": {"a": 4.194, "b": 5.361, "c": 9.32}, "sites": [["Ca", "1a", 0, 0, 0], ["La", "1g", 0, 0.5, 0.5], ["Zn", "1d", 0.5, 0, 0.5], ["Zn", "1f", 0.5, 0.5, 0], ["Zn", "2q", 0, 0, 0.3234], ["Zn", "2r", 0, 0.5, 0.1588], ["Zn", "4v", 0.5, 0.2518, 0.2509]], "relaxed_in": "r²SCAN", "starting_structure": "a calculated one from the Alexandria database"}, "values": {"sites": {"Ca": {"Vzz_1e21_V_per_m2": 1.0, "asymmetry": 0.09, "isotope": "43Ca", "quadrupole_coupling_size_MHz": 0.983, "highest_NQR_line_MHz": 0.211}, "La": {"Vzz_1e21_V_per_m2": -1.06, "asymmetry": 0.84, "Vzz_axis": "along a", "isotope": "139La", "quadrupole_coupling_size_MHz": 5.26, "highest_NQR_line_MHz": 1.04}, "Zn1": {"Vzz_1e21_V_per_m2": -2.0, "asymmetry": 0.59, "isotope": "67Zn", "quadrupole_coupling_size_MHz": 5.9, "highest_NQR_line_MHz": 1.67}, "Zn2": {"Vzz_1e21_V_per_m2": -2.52, "asymmetry": 0.73, "isotope": "67Zn", "quadrupole_coupling_size_MHz": 7.42, "highest_NQR_line_MHz": 2.05}, "Zn3": {"Vzz_1e21_V_per_m2": -3.65, "asymmetry": 0.48, "isotope": "67Zn", "quadrupole_coupling_size_MHz": 10.8, "highest_NQR_line_MHz": 3.1}, "Zn4": {"Vzz_1e21_V_per_m2": -3.21, "asymmetry": 0.63, "isotope": "67Zn", "quadrupole_coupling_size_MHz": 9.46, "highest_NQR_line_MHz": 2.66}, "Zn5": {"Vzz_1e21_V_per_m2": 1.1, "asymmetry": 0.82, "isotope": "67Zn", "quadrupole_coupling_size_MHz": 3.24, "highest_NQR_line_MHz": 0.882}}}, "ground_state": {"method": "r²SCAN", "program": "dft", "energy_above_hull_meV_per_atom": 1, "magnetic_order": "none"}, "notes_on_the_results": {"notes": ["At La, a coarser mesh of k-points changes the gradient by 12%.", "At Ca, Zn1, Zn2, Zn3, Zn4 and Zn5, a coarser mesh of k-points may change the gradient by up to a quarter, or by 0.04 × 10²¹ V/m² where it is small.", "Where the asymmetry is near 1, Vzz's sign and axis say little."]}, "run_times": {"this_property": ["r²SCAN single point with electric field gradients, 2 runs (12 atoms): 12 s (432 k-points) and 20 s (880 k-points) on 16 vCPUs (AMD EPYC)."]}}